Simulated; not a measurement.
{"formula": "CeBeGeH", "space_group": "P4/nmm", "property": "band gap", "method": {"name": "HSE06, without phonons or spin–orbit coupling", "program": "dft", "known_error": "In our tests HSE06 closed several narrow gaps, of up to 0.3 eV, and an optical one of 0.75 eV. A zero can also be false where the real crystal has a lower symmetry."}, "notes": ["The remaining notes are on the crystal's structure and ground state.", "r²SCAN leaves the 4f electron of trivalent Ce at the Fermi level, which can make an insulator a metal. A partly filled 4f shell has several states in r²SCAN, and a calculation can end in one that is up to 0.1 eV per atom above the lowest.", "r²SCAN can give a metal moments that are too large, or that the real one lacks, and can choose the wrong order."], "caution": "Some of these results are doubtful; see the notes after them.", "structure": {"origin_choice": 2, "cell": {"a": 4.026, "c": 7.515}, "sites": [["Ce", "2c", 0.25, 0.25, 0.329], ["Be", "2a", 0.75, 0.25, 0], ["Ge", "2c", 0.25, 0.25, 0.8294], ["H", "2b", 0.75, 0.25, 0.5]], "relaxed_in": "r²SCAN", "starting_structure": "a calculated one, made by putting other elements into a structure from the Materials Project or the Crystallography Open Database and relaxing it with the learned potential PET-OMat"}, "values": {"band_gap_eV": 0.0}, "ground_state": {"method": "r²SCAN", "program": "dft", "energy_above_hull_meV_per_atom": 104, "band_gap_eV": 0.0, "magnetic_order": "ferromagnetic", "kind_of_order_is_decided_in_this_method": false}, "notes_on_the_results": {"notes": ["The valence and conduction bands overlap, by at least 0.20 eV.", "Neither spin has a gap at the Fermi level in HSE06.", "HSE06's state is the lower of two that were found with the d or f orbitals filled differently, by 240 meV per atom.", "The remaining notes are on the crystal's structure and ground state.", "The crystal lies 104 meV per atom above another structure of this formula, one from Alexandria in space group P3m1.", "The magnetic order is undecided, since the lowest states are too close to rank with confidence."]}, "run_times": {"this_property": ["HSE06 single point with band energies, 2 runs (8 atoms, 128 k-points, bands at 8 k-points, spin-polarised): 4.0 to 5.5 min each on 16 vCPUs (Intel Xeon).", "PBEsol+U single point, 2 runs (8 atoms, 18 k-points, spin-polarised): 7 to 15 s each on 4 vCPUs (Intel Xeon).", "PBEsol+U search for the lowest filling of the orbitals (8 atoms, 18 k-points, spin-polarised, light settings): 32 s on 4 vCPUs (Intel Xeon).", "Together these used 2.6 vCPU-hours."]}}